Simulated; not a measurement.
{"formula": "LiZnN", "space_group": "F-43m", "property": "an insulator's band gap by Slater's half-occupation idea, a semilocal stand-in for GW", "method": {"name": "the DFT-1/2 method, starting from the crystal as relaxed in r²SCAN", "program": "VASP 6.6.1; Quantum ESPRESSO 7.5 for the free atoms' tabulated potentials", "run_in": "PBEsol-1/2", "in_general": "Ferreira, Marques and Teles's method (2008) adds to PBEsol the change in an atom's potential on losing half an electron, cut off to give the widest gap. It is self-consistent, without spin–orbit coupling. Against Tran and Blaha's measured gaps (2017), ours average 0.3 eV too wide for 32 semiconductors (at worst 1.0), and too narrow for five wide-gap oxides (0.5), seven wide-gap halides (1.0), and copper(I) oxide and halides (0.9). Quantum ESPRESSO's atomic code gives that change in the potential, and VASP the levels. Our own scripts trim the change, add it to the PAW data, choose the shells and radii, and find the band edges.", "caveats": ["Its base functional and its rule for d shells were kept here partly because the alternatives overshot measured gaps further, and this crystal may have been among those compared."]}, "structure": {"cell": {"a": 4.863}, "sites": [["Li", "4a", 0, 0, 0], ["Zn", "4b", 0.5, 0.5, 0.5], ["N", "4c", 0.25, 0.25, 0.25]], "relaxed_in": "r²SCAN", "starting_structure": "a measured one from the Crystallography Open Database"}, "values": {"band_gap_in_PBEsol-1/2_in_eV": 2.64, "excess_of_the_least_direct_gap_over_the_band_gap_in_PBEsol-1/2_in_eV": 0}, "notes_on_the_results": {"notes": ["Band gap in PBEsol-1/2, by VASP, on the structure that r²SCAN gave: 2.64 eV, direct, at Γ.", "In plain PBEsol, the valence top's projection on the atoms' orbitals is 75% N p and 22% Zn d. Zn 3d came to hold a quarter of it once another shell had been corrected. Half an electron was taken from each of N 2p and Zn 3d.", "The radii were scanned on a coarser k-mesh, where plain PBEsol gives a gap of 0.65 eV. With N 2p's potential cut off at 1.42, 1.66 and 1.95 Å, the gap is 2.44, 2.64 and 2.42 eV, against 0.99 without it, so 1.66 Å was taken. With Zn 3d's potential cut off at 0.65, 0.76 and 0.89 Å, the gap is 2.60, 2.64 and 2.60 eV, against 2.07 without it, so 0.76 Å was taken.", "With the correction, the projection is 77% N p and 21% Zn d at the valence top, and 50% Zn s and 45% N s at the conduction bottom. Only 57% of the bottom projects on the atoms' orbitals, so much of it lies outside their spheres, which those shares don't show.", "Band gap in r²SCAN itself, by our DFT code in the ground state: 1.05 eV, direct, at Γ."]}, "run_times": {"this_calculation": ["VASP, PBEsol-1/2 ground state and band-edge search, with the coarser runs that choose the correction (3 atoms, 7×7×7 k-mesh): 27 s on 16 vCPUs (AMD EPYC)."]}}